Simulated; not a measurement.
{"fragment": "Ni(CH3N(CH3)CH2C(CH3)O)", "formula": "NiC5H11NO", "face": "Ni₂Al₃(10-11)", "about": "Part of a network of reactions for the thermal atomic layer deposition of Ni2Al3 on itself. The slab was cut from the crystal at rev-vdW-DF2's lattice (a = 4.023, c = 4.895 Å), and is 8.5 Å thick, with its lowest 56% of atoms held and Al outermost. In rev-vdW-DF2 it had the lowest surface energy of 27 endings of 9 low-index faces that aren't polar, each in its smallest cell, at chemical potentials midway between those of the film's equilibria with its two neighbouring solids. In rev-vdW-DF2's tests of this slab with Cl, CO and an adatom, a finer k-mesh than the energies' moved an energy of adsorption by up to 0.01 eV (0.9%), a wider cell (where the site was the same) by 0.01 eV (0.9%), and more held layers by 0.04 eV (2.9%), where the percentages are of those energies' mean size.", "method": "Plane-wave PAW DFT. rev-vdW-DF2 made the structures and vibrations, from starts that learned potentials proposed, and r²SCAN+rVV10, optB88-vdW and RPBE are single points on those structures. optB88-vdW is close kin to rev-vdW-DF2, so their agreement shows little, and RPBE has no dispersion, so it binds large fragments too weakly. A star marks what is adsorbed. Each fragment is alone in its cell on a clean face, where a film that grows is crowded and rough. Energies are electronic, with no zero-point energy unless they say so. The slab is Al60Ni30, with its lowest 50 atoms held, in a cell of 1.21 nm² by 27.5 Å, with a dipole correction. Its k-mesh is 2×2 shifted for structures and 3×3 for energies, which are extrapolated from a Gaussian smearing of 0.2 eV. Each energy had a search for lower electronic states. rev-vdW-DF2's also tested for a magnet, and the other methods have spin only where it found one. Free molecules and solids were relaxed in rev-vdW-DF2 too, in cells and meshes of their own, and each method has one cutoff for them and the slab. Atoms count as bonded within 1.22 times the sum of their covalent radii plus 0.1 Å, and hollows of different stacking aren't told apart. Wavenumbers are with the slab held still, so by the reduced mass the stretch of a bond to one of its atoms is too low, by up to about half where that atom is much the lighter.", "search": "The learned potential PET-MAD relaxed 112 starts, which were made by docking it at random sites. It then tried 96 changes to the lowest. Another learned potential relaxed 144 more starts. DFT relaxed 5 of the proposed structures.", "known_errors": ["Against 9 binding energies of H, O and small molecules on Ru, Rh and Ir, derived from measurements, the mean absolute error was 0.33 eV (29% of the mean size) in rev-vdW-DF2, 0.49 (43%) in r²SCAN+rVV10, 0.33 (29%) in optB88-vdW and 0.29 (25%) in RPBE. In rev-vdW-DF2, all of them were too strong. RPBE's error is mostly that of NH₃ and two alkanes, which it binds too weakly or not at all. In rev-vdW-DF2, 7 differences between them of over 0.2 eV (0.61 on average) were 25% off, and 100% had the right sign. So rev-vdW-DF2 missed our pass mark (0.2 eV and 25%, with differences under 50% off and 85% right in sign). Trends between faces are barely tested. No measured case had a halogen, a precursor or a large ligand, or was on Mo or a compound.", "In all 26 whole reactions that were checked against tabulated enthalpies (of metal halides, carbonyls and RuO₄), all four methods put the way from the gaseous precursor to the film too far uphill, by a mean 1.6 to 1.9 eV a molecule (47% to 57% of the mean size). Their spread doesn't show this error, and how it's shared among the steps is unknown.", "A random 75 early fragments were searched again, about three times as hard and from another seed. In rev-vdW-DF2 that found a state over 0.1 eV lower (3% of a mean formation energy) in 6 of them, by at most 0.8 eV. The larger ones among them had had about 50 to 65 starts on PET-MAD, where later ones have 112."], "formation_energy_eV": {"reaction": "Ni(solid) + 5 CH4(g) + H2O(g) + NH3(g) → Ni(CH3N(CH3)CH2C(CH3)O)* + 7 H2(g)", "rev-vdW-DF2": 2.48, "r²SCAN+rVV10": 3.12, "optB88-vdW": 2.21, "RPBE": 4.69, "range": "2.48 eV, 79% of their mean size (0.91 eV without RPBE)", "signs": "agree"}, "in_rev-vdW-DF2": {"bonded": "Ni to 4 Al; C to 1 Al; O to 1 Al", "bonds_to_the_slab_Å": {"Ni1–Al(s)": [2.31, 2.35, 2.42, 2.5], "C6–Al(s)": [2.12], "O7–Al(s)": [1.79]}, "own_bonds_Å": {"C2–C6": 1.53, "C6–O7": 1.43, "C6–C8": 1.56, "Ni1–N11": 2.03, "C8–N11": 1.5, "N11–C12": 1.49, "N11–C16": 1.49}, "bader_charge_e": -2.94, "bader_charges_e": {"Ni1": -1.54, "C2": 0.01, "C6": -0.04, "O7": -1.31, "C8": 0.28, "N11": -0.93, "C12": 0.28, "C16": 0.27}, "work_function_eV": {"clean": 3.87, "with_it": 3.38}, "largest_move_of_a_slab_atom_Å": 0.39, "poses_and_their_eV_above_it_on_the_structures_mesh": [["Ni to 4 Al; C to 1 Al; O to 1 Al", 0.0], ["Ni to 4 Al; C to 1 Al; O to 2 Al", 0.0], ["Ni to 4 Al; C to 1 Al; O to 1 Al", 0.1], ["Ni to 4 Al; C to 1 Al; O to 2 Al", 0.14], ["Ni to 4 Al and 1 Ni; C to 1 Al; O to 2 Al", 0.29]], "structure_Å": "Ni1 0.00 0.00 1.41; C2 -4.97 -0.54 2.90; H3 -5.34 0.47 3.15; H4 -5.75 -1.06 2.32; H5 -4.83 -1.11 3.84; C6 -3.64 -0.47 2.13; O7 -3.18 -1.80 1.86; C8 -2.67 0.32 3.05; H9 -2.99 0.16 4.11; H10 -2.78 1.39 2.84; N11 -1.20 0.03 3.06; C12 -0.54 1.11 3.83; H13 0.53 0.90 3.92; H14 -0.97 1.17 4.85; H15 -0.69 2.07 3.32; C16 -0.94 -1.26 3.75; H17 -1.30 -1.20 4.80; H18 -1.49 -2.06 3.24; H19 0.14 -1.47 3.76; Al(s) -1.45 0.99 -0.14; Al(s) 1.86 -1.01 0.10; Al(s) 1.22 1.55 0.02; Al(s) -0.71 -1.66 -0.02; Al(s) -4.07 0.35 0.22; Al(s) -3.49 -2.45 0.23"}, "run_times": ["a search for a fragment's poses with the learned potential PET-MAD (109 atoms): 750 s on 16 vCPUs (Intel Xeon).", "relaxations with a learned potential, and not DFT (109 atoms): 17 s on one shared H100.", "rev-vdW-DF2 relaxation of a slab, 6 runs (90 to 109 atoms): 31 to 277 s each on 16 vCPUs (AMD EPYC, Intel Xeon).", "rev-vdW-DF2 single point on a slab, with a search for lower electronic states, 4 runs (90 to 109 atoms): 22 to 880 s each on 16 vCPUs (AMD EPYC, Intel Xeon).", "r²SCAN+rVV10 single point on a slab, with a search for lower electronic states, 2 runs (90 to 109 atoms): 209 to 281 s each on 16 vCPUs (Intel Xeon).", "optB88-vdW single point on a slab, with a search for lower electronic states, 2 runs (90 to 109 atoms): 123 to 208 s each on 16 vCPUs (Intel Xeon).", "RPBE single point on a slab, with a search for lower electronic states, 2 runs (90 to 109 atoms): 73 to 205 s each on 16 vCPUs (Intel Xeon).", "rev-vdW-DF2 force constants of an adsorbate by finite differences in the DFT code, 4 runs (109 atoms): 587 to 787 s each on 16 vCPUs (AMD EPYC, Intel Xeon)."]}